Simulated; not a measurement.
{"formula": "AgCuCrF6", "space_group": "C2/c", "property": "refractive index and optical absorption", "method": {"name": "r²SCAN+U by independent particles, moved to HSE06's gap, without excitons, local fields, phonons or spin–orbit coupling", "program": "dft", "known_error": "We have no test on magnets, and in our tests on 54 other crystals with direct gaps over 1.2 eV, it missed the refractive index measured below the gap by 3% on average."}, "notes": ["The onsets share the error of HSE06's gap. In our tests on 44 magnetic insulators of 3d metals, HSE06 missed the measured gap, mostly an edge of absorption, by 0.7 eV on average, and was usually too wide.", "The remaining notes are on the crystal's structure and ground state.", "r²SCAN+U can choose the wrong magnetic order, or give one to a crystal that really has none."], "caution": "Some of these results are doubtful; see the notes after them.", "values": {"refractive_index_at_long_wavelengths": 1.6, "electronic_permittivity": 2.57, "refractive_index_at_589_nm": 1.64, "refractive_index_at_589_nm_by_polarisation": {"at 44° from c": 1.57, "along b": 1.66, "at 45° from a": 1.68}, "birefringence_at_long_wavelengths": 0.081, "birefringence_at_589_nm": 0.11, "abbe_number": 17, "onset_of_direct_absorption_at_1_per_μm_eV": 3.28, "onset_above_band_gap_eV": 0.05, "onset_of_direct_absorption_at_10_per_μm_eV": 3.39, "direct_absorption_at_589_nm_per_μm": 0, "efficiency_of_an_ideal_solar_cell_0.5_μm_thick_by_direct_absorption_percent": 2.1}, "structure": {"cell": {"a": 5.418, "b": 8.833, "c": 10.276, "beta": 91.46}, "sites": [["Ag", "4a", 0, 0, 0], ["Cu", "4e", 0, 0.3308, 0.25], ["Cr", "4e", 0, 0.6667, 0.25], ["F", "8f", 0.1281, 0.4981, 0.3534], ["F", "8f", 0.1485, 0.1889, 0.8613], ["F", "8f", 0.1936, 0.1778, 0.342]], "relaxed_in": "r²SCAN+U (U = 1 eV on Cr)", "starting_structure": "a calculated one from the Alexandria database"}, "ground_state": {"method": "r²SCAN+U", "program": "dft", "energy_above_hull_meV_per_atom": 34, "magnetic_order": "antiferromagnetic"}, "notes_on_the_results": {"notes": ["Every transition is moved up by 2.38 eV, which makes the least direct gap 3.28 eV, as in HSE06. The band gap in HSE06 is 3.23 eV, and without phonons nothing is absorbed between the two.", "The transition across r²SCAN+U's least direct gap is forbidden or nearly so: its Kane energy 2|p|²/m is under 0.01 eV. No transition at that point up to 3.0 eV higher has a mean Kane energy of 1 eV.", "The polarisations' onsets lie close together: their spread, from where one reaches 1 per μm to where all do, is 0.05 eV.", "Up to 10 eV, the mean ε₂, smoothed, has 6 peaks, of which the lowest in energy and the most prominent are 1.1 at 3.5 eV, 1.3 at 3.8 eV, 0.62 at 4.5 eV and 1.1 at 7.6 eV.", "The shift exceeds the gap that it corrects, so the strength of the absorption near the edge is uncertain. Where that absorption is strong, the index is uncertain too, even at long wavelengths. In a magnet one shift for all transitions is crude, and those within an ion's own shell, which colour many such crystals, are missing.", "The remaining notes are on the crystal's structure and ground state.", "The crystal's relaxation began in space group P-31c with 18 atoms in the primitive cell, and didn't keep that symmetry.", "The crystal has moments on Cu, which has no U, and in our tests on such compounds the gap in r²SCAN+U was typically a third of HSE06's."]}, "run_times": {"this_property": ["HSE06 single point with band energies (36 atoms, 16 k-points, bands at 4 k-points, spin-polarised): 83 s on 32 vCPUs (AMD EPYC).", "r²SCAN+U single point with independent-particle optics, 2 runs (36 atoms, 96 k-points, spin-polarised): 69 s (1 k-point for the optics, 66 empty bands) and 90 min (126 empty bands) on 16 vCPUs (AMD EPYC).", "Together these used 25 vCPU-hours."]}}